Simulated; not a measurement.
{"formula": "C11H21N2O5P", "space_group": "P2_1", "property": "band gap", "method": {"name": "HSE06, without phonons or spin–orbit coupling, but for the values that name the coupling", "program": "dft", "known_error": "In our tests on crystals of molecules or rare-gas atoms, HSE06's gap was 2 to 4.6 eV narrower than our G₀W₀'s and 3.8 narrower than one measured band gap, though 0.3 above one edge of absorption."}, "notes": ["HSE06's band edges were sought on its k-mesh, at points where the ground state's bands lie at or near their edges, and where its own levels pointed to a narrower gap. So a place that symmetry doesn't fix is usually taken from those bands, and is only rough.", "Coordinates of k are in the reciprocal axes of the conventional cell."], "values": {"band_gap_eV": 5.4, "gap_type": "indirect", "valence_top_at": "zone-boundary point k = (0.5, 0, 0)", "conduction_bottom_at": "near k = (0, 0.33, 0)", "least_direct_gap_eV": 5.44, "least_direct_gap_at": "near k = (0.08, 0, −0.51)", "band_gap_with_spin_orbit_eV": 5.4}, "structure": {"cell": {"a": 7.011, "b": 10.585, "c": 9.097, "beta": 97.5}, "sites": [["C", "2a", 0.017, 0, 0.0265], ["C", "2a", 0.0585, 0.119, 0.1156], ["C", "2a", 0.1256, 0.8059, 0.6329], ["C", "2a", 0.1747, 0.4911, 0.0657], ["C", "2a", 0.2359, 0.6948, 0.4147], ["C", "2a", 0.2527, 0.2535, 0.7883], ["C", "2a", 0.2854, 0.7283, 0.5786], ["C", "2a", 0.2887, 0.1164, 0.7552], ["C", "2a", 0.3151, 0.6083, 0.6711], ["C", "2a", 0.4449, 0.8263, 0.0944], ["C", "2a", 0.4702, 0.8063, 0.6042], ["H", "2a", 0.044, 0.6932, 0.9249], ["H", "2a", 0.095, 0.8902, 0.5653], ["H", "2a", 0.1077, 0.6355, 0.3957], ["H", "2a", 0.1633, 0.8322, 0.7495], ["H", "2a", 0.1482, 0.2956, 0.7035], ["H", "2a", 0.2043, 0.1528, 0.1046], ["H", "2a", 0.1879, 0.4041, 0.1302], ["H", "2a", 0.1968, 0.5723, 0.1404], ["H", "2a", 0.1566, 0.063, 0.7606], ["H", "2a", 0.2108, 0.7806, 0.3485], ["H", "2a", 0.2029, 0.2655, 0.8961], ["H", "2a", 0.2901, 0.4956, -0.0045], ["H", "2a", 0.3128, 0.9587, 0.2109], ["H", "2a", 0.3551, 0.6431, 0.3769], ["H", "2a", 0.3277, 0.1048, 0.6438], ["H", "2a", 0.3616, 0.6306, 0.7875], ["H", "2a", 0.4, 0.076, 0.8366], ["H", "2a", 0.4192, 0.546, 0.6296], ["H", "2a", 0.4504, 0.895, 0.543], ["H", "2a", 0.4114, 0.2551, 0.4351], ["H", "2a", 0.5086, 0.8271, 0.7221], ["P", "2a", 0.0576, 0.0991, 0.3126], ["O", "2a", 0.0558, 0.2354, 0.3819], ["O", "2a", 0.1373, 0.5341, 0.6615], ["O", "2a", 0.2255, 0.0244, 0.3777], ["O", "2a", 0.4494, 0.7568, 0.9884], ["O", "2a", 0.4222, 0.3309, 0.7849], ["N", "2a", 0.1353, 0.9081, 0.0197], ["N", "2a", 0.3084, 0.9161, 0.1092]], "relaxed_in": "r²SCAN+rVV10", "starting_structure": "a measured one from the Crystallography Open Database"}, "ground_state": {"method": "r²SCAN+rVV10", "program": "dft", "energy_above_hull_meV_per_atom": 195, "band_gap_eV": 4.36, "magnetic_order": "none"}, "notes_on_the_results": {"notes": ["Spin–orbit coupling doesn't change the gap in r²SCAN on this structure, and so is taken not to change HSE06's.", "The remaining notes are on the crystal's structure and ground state.", "Its volume ends 9% smaller than in the measured structure from which it began. The calculation leaves out thermal and zero-point expansion."]}, "run_times": {"this_property": ["HSE06 single point with band energies (80 atoms, 12 k-points, bands at 8 k-points): 39 s on 32 vCPUs (Intel Xeon).", "r²SCAN single point, 2 runs (80 atoms): 23 s (20 k-points) and 49 s (60 k-points) on 16 vCPUs (Intel Xeon).", "r²SCAN single point with band energies, 3 runs (80 atoms, 20 k-points): from 35 s (bands at 20 k-points) to 70 s (bands at 49 k-points) on 16 vCPUs (Intel Xeon), summing to 2.8 min.", "r²SCAN+SOC single point with band energies (80 atoms, 20 k-points, with a search for the band edges over many further k-points): 5.2 min on 16 vCPUs (Intel Xeon).", "Together these used 2.8 vCPU-hours.", "Of these, the runs added for a study of the band edges with spin–orbit coupling (methods run: r²SCAN, r²SCAN+SOC) used 2.5 vCPU-hours.", "A calculation may also rest on runs that weren't added for it."]}}